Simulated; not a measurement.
{"formula": "BaCr(AsO4)2", "space_group": "C2/m", "property": "phonon spectrum", "method": {"name": "harmonic phonons by finite displacements in r²SCAN+U", "program": "The DFT code for the forces and phonopy 4.13 for the dynamical matrices, with our own scripts for the force constants, their interpolation and the sums", "known_error": "In our tests of r²SCAN on magnetic insulators, mostly with a U, the highest optical frequency at Γ, without any longitudinal shift, was typically 1% from the measured one and at worst 35% (17 crystals), and the entropy, which lacks the spins' part, up to 22% too low (4). Those tests had phonopy's usual interpolation, and not this one, which hasn't been tested against measurement. It's least sure for the softest sound waves, which it can make too stiff or too soft, and so for the displacements, above all in layers, chains or molecules."}, "notes": ["The force constants are from frozen waves at 8 distinct wavevectors, on a superlattice that is at least 9 Å across.", "Its magnetic state has less symmetry than its space group, as has any distortion that comes with it, which can split modes, and where it makes two kinds of one named point, the softer is listed.", "The LO–TO splitting is from Born charges and ε∞ found by perturbation theory with PBEsol+U, on the crystal as relaxed in PBEsol+U, with a U of 2.8 eV on Cr, so the longitudinal modes and the highest frequency are less sure than the rest.", "The sums over the modes are given whether or not the crystal survives to each temperature, and leave out anharmonicity, thermal expansion and the spins' part.", "An instability between the calculated wavevectors could be missed, as could a weak one to a uniform strain.", "The Debye temperature is that of a Debye spectrum with the same mean frequency, and can lie far from the usual one, which rests on the sound waves.", "Wavevectors q are in the reciprocal axes of the conventional cell.", "The remaining notes are on the crystal's structure and ground state.", "r²SCAN+U can choose the wrong magnetic order, or give one to a crystal that really has none."], "caution": "Some of these results are doubtful; see the notes after them.", "structure": {"cell": {"a": 8.072, "b": 5.394, "c": 7.823, "beta": 95.4}, "sites": [["Ba", "2a", 0, 0, 0], ["Cr", "2c", 0, 0, 0.5], ["As", "4i", 0.3756, 0, 0.6987], ["O", "4i", 0.229, 0, 0.5268], ["O", "4i", 0.3147, 0, 0.8955], ["O", "8j", 0.0041, 0.2442, 0.3183]], "relaxed_in": "r²SCAN+U (U = 1 eV on Cr)", "starting_structure": "a calculated one, made by putting other elements into a structure from the Materials Project or the Crystallography Open Database and relaxing it with the learned potential PET-OMat"}, "values": {"has_imaginary_modes": null, "highest_frequency_cm-1": 910, "optical_frequencies_at_gamma_cm-1": [65, 77, 108, 136, 140, 144, 153, 194, 210, 213, 250, 286, 306, 310, 332, 354, 358, 368, 386, 419, 423, 454, 481, 534, 553, 720, 737, 752, 771, 832, 871, 874, 908], "frequencies_at_zone_boundary_cm-1": {"q = (1, 0, 1/2)": [13, 89, 90, 98, 120, 123, 128, 151, 151, 156, 194, 207, 232, 247, 261, 279, 279, 297, 310, 356, 369, 424, 437, 449, 470, 500, 515, 593, 734, 741, 753, 844, 847, 874, 877, 894], "q = (0, 0, 1/2)": [35, 52, 58, 60, 88, 92, 105, 149, 156, 169, 181, 200, 239, 255, 289, 290, 308, 341, 358, 359, 367, 384, 418, 421, 457, 495, 533, 590, 720, 740, 752, 771, 865, 874, 908, 908], "q = (1/2, 1/2, 0)": [42, 59, 82, 101, 112, 116, 145, 156, 172, 213, 232, 234, 251, 260, 261, 264, 280, 308, 328, 360, 372, 390, 416, 470, 479, 497, 500, 563, 728, 762, 784, 833, 840, 874, 874, 910], "q = (1, 0, 0)": [49, 67, 98, 104, 104, 124, 129, 138, 151, 168, 193, 208, 224, 249, 276, 278, 286, 294, 297, 360, 363, 426, 437, 457, 468, 502, 514, 588, 732, 741, 753, 847, 848, 870, 878, 895], "q = (1/2, 1/2, 1/2)": [62, 74, 74, 103, 104, 120, 153, 156, 162, 211, 222, 238, 251, 258, 263, 276, 278, 306, 325, 358, 372, 391, 417, 453, 473, 505, 513, 562, 728, 763, 786, 833, 837, 866, 882, 908]}, "dispersion_cm-1": {"(ζ, 0, 0)": {"ζ = 0": [0, 0, 0, 65, 80, 108, 136, 140, 144, 153, 194, 210, 220, 250, 305, 310, 312, 338, 358, 368, 380, 386, 419, 423, 454, 512, 534, 562, 720, 752, 771, 831, 850, 874, 881, 908], "ζ = 1/2*": [46, 53, 78, 83, 101, 111, 127, 144, 145, 159, 185, 204, 243, 259, 265, 288, 300, 326, 328, 350, 387, 404, 432, 446, 461, 480, 539, 580, 730, 749, 754, 843, 848, 873, 879, 904], "ζ = 1": [49, 67, 98, 104, 104, 124, 129, 138, 151, 168, 193, 208, 224, 249, 276, 278, 286, 294, 297, 360, 363, 426, 437, 457, 468, 502, 514, 588, 732, 741, 753, 847, 848, 870, 878, 895]}, "(0, ζ, 0)": {"ζ = 0": [0, 0, 0, 77, 83, 108, 136, 140, 153, 154, 194, 210, 213, 250, 286, 310, 332, 354, 358, 368, 386, 395, 419, 423, 461, 481, 534, 553, 720, 737, 771, 832, 863, 871, 874, 908], "ζ = 1/2*": [44, 67, 86, 105, 110, 123, 147, 157, 172, 208, 219, 234, 238, 258, 260, 285, 293, 301, 339, 360, 362, 387, 430, 465, 472, 495, 515, 553, 727, 760, 784, 823, 855, 871, 874, 903], "ζ = 1": [49, 67, 98, 104, 104, 124, 129, 138, 151, 168, 193, 208, 224, 249, 276, 278, 286, 294, 297, 360, 363, 426, 437, 457, 468, 502, 514, 588, 732, 741, 753, 847, 848, 870, 878, 895]}, "(0, 0, ζ)": {"ζ = 0": [0, 0, 0, 65, 77, 108, 140, 144, 153, 166, 194, 210, 214, 250, 287, 306, 310, 339, 354, 358, 368, 386, 419, 423, 454, 494, 534, 586, 720, 740, 752, 771, 865, 874, 902, 908], "ζ = 1/4*": [30, 31, 52, 56, 72, 103, 128, 145, 155, 168, 185, 205, 228, 253, 287, 302, 307, 340, 357, 358, 367, 385, 418, 422, 455, 494, 533, 588, 720, 740, 752, 771, 865, 874, 904, 908], "ζ = 1/2": [35, 52, 58, 60, 88, 92, 105, 149, 156, 169, 181, 200, 239, 255, 289, 290, 308, 341, 358, 359, 367, 384, 418, 421, 457, 495, 533, 590, 720, 740, 752, 771, 865, 874, 908, 908]}}, "density_of_states": {"bin_width_cm-1": 50, "percent_of_modes": [2, 9, 11, 7, 8, 10, 7, 7, 5, 7, 3, 3, 0, 0, 4, 5, 4, 7, 2]}, "mean_frequency_cm-1": 394, "mean_frequency_by_element_cm-1": {"Ba": 86, "Cr": 339, "As": 322, "O": 458}, "debye_temperature_of_the_mean_frequency_K": 756, "widest_gap_cm-1": 127, "branch_groups": [{"branches": 28, "range_cm-1": [0, 593], "kinetic_energy_percent": {"O": 61, "As": 18, "Ba": 11, "Cr": 11}}, {"branches": 8, "range_cm-1": [720, 910], "kinetic_energy_percent": {"O": 87, "As": 12}}], "zero_point_energy_meV_per_atom": 73.3, "vibrational_free_energy_meV_per_atom": {"50 K": 73, "100 K": 71, "200 K": 61, "298 K": 44, "600 K": -43, "1000 K": -213}, "vibrational_entropy_J_per_K_mol_atoms": {"50 K": 1.9, "100 K": 5.7, "200 K": 13.5, "298 K": 20.0, "600 K": 34.5, "1000 K": 46.4}, "isochoric_heat_capacity_J_per_K_mol_atoms": {"50 K": 3.5, "100 K": 8.1, "200 K": 14.5, "298 K": 18.1, "600 K": 22.6, "1000 K": 24.0}, "isochoric_specific_heat_at_298_K_J_per_g_K": 0.466, "mean_on_site_force_constant_N_per_m": {"Ba": 77, "Cr": 430, "As": 737, "O": 262}, "rms_displacement_along_one_axis_at_298_K_Å": null, "rms_displacement_along_one_axis_at_0_K_Å": null, "rms_displacement_by_axis_at_298_K_Å": null}, "ground_state": {"method": "r²SCAN+U", "program": "dft", "energy_above_hull_meV_per_atom": 28, "magnetic_order": "antiferromagnetic"}, "notes_on_the_results": {"notes": ["For the interpolation, each force constant, apart from the dipoles' part, which is summed by Ewald's method, is shared among its pair's periodic images, with weights that fall as the seventh power of their distance, and the shares are then adjusted to meet Born and Huang's conditions of rotational invariance and zero stress. That leaves the modes at the superlattice's own wavevectors as they were calculated.", "The optical frequencies at Γ are without the shift of the longitudinal modes, which takes none above the highest.", "The zone's boundary is listed only where a wave doubles the cell. The softest mode there has 70% of its kinetic energy on Ba and 28% on O, and moves the atoms mostly along b. Ba moves furthest.", "A mode at Γ or on the zone's boundary is too soft, beside the calculation's noise, to be sure of its frequency or that it's real, so the displacements are unsettled and may be far off, and the sums at 50 to 200 K are less sure than the rest.", "The forces are those of its calculated antiferromagnetic order at 0 K.", "The dispersion's lines are in the reciprocal axes of the conventional cell, and run from Γ up to the wave that doubles the primitive cell. A point with * is interpolated, which is least sure for the lowest branches, and can make a real mode imaginary, or an imaginary one real. At ζ = 0 the longitudinal modes have their shift for that direction. On a superlattice under 10 Å across, a low mode with * can be off by half or more, as one was in our test of HfVGe. The moments make some equivalent directions unlike. Each line is only one of those, and its indices don't say which.", "The remaining notes are on the crystal's structure and ground state.", "In our tests on oxides of tetravalent or pentavalent Cr, so narrow a gap in r²SCAN with a U was typically a quarter of HSE06's. So it may be several times too narrow, though the only one that we could set against measurement was too wide."]}, "run_times": {"this_property": ["r²SCAN+U single point, 178 runs (spin-polarised): from 39 s (24 atoms, 192 k-points) to 2.8 min (48 atoms, 96 k-points) on 16 vCPUs, summing to 4.8 h.", "PBEsol+U single point, 4 runs (24 atoms, spin-polarised): from 10 s (45 k-points) to 24 s (128 k-points) on 16 vCPUs (AMD EPYC), summing to 67 s.", "PBEsol+U single point, 2 runs (24 atoms, 16 k-points, spin-polarised, light settings): 12 to 14 s each on 4 vCPUs (AMD EPYC).", "PBEsol+U search for the lowest filling of the orbitals, 2 runs (24 atoms, 12 k-points, spin-polarised, light settings): 11 to 75 s each on 4 vCPUs (AMD EPYC).", "PBEsol+U relaxation (24 atoms, 54 k-points, spin-polarised, 7 steps): 22 s on 16 vCPUs (AMD EPYC).", "PBEsol+U single point with band energies, 3 runs (24 atoms, 112 k-points, spin-polarised): from 24 s (bands at 15 k-points) to 41 s (bands at 214 k-points) on 16 vCPUs, summing to 92 s.", "PBEsol+U DFPT permittivity and Born charges with their ground state (24 atoms, 112 k-points, further k-points of its own for the field's response, spin-polarised): 2.8 min on 16 vCPUs (AMD EPYC).", "phonopy, phonon spectrum and thermal properties from given force constants (12 atoms): 6 s on 4 vCPUs (AMD EPYC).", "phonopy, phonon spectrum and thermal properties from given force constants (12 atoms): 48 s on 1 vCPU (Intel Xeon).", "phonopy, phonon density of states from given force constants (12 atoms): 18 s on 1 vCPU (Intel Xeon).", "phonopy, phonon dispersion from given force constants (12 atoms): 1 s on 1 vCPU (Intel Xeon).", "Together these used 78 vCPU-hours."]}}